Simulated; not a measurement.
{"step": "CH3CNHCH2* → CH3CNHCH* + H*", "face": "Ir(111)", "about": "Part of a network of reactions for the thermal atomic layer deposition of Ir on itself. The slab was cut from the crystal at rev-vdW-DF2's lattice (a = 3.859 Å), and is 11.1 Å thick, with its lowest 67% of atoms held. In rev-vdW-DF2's tests of this slab with Cl, CO and an adatom, a finer k-mesh than the energies' moved an energy of adsorption by up to 0.02 eV (1.0%), a wider cell (where the site was the same) by 0.05 eV (2.3%), and more held layers by 0.06 eV (2.9%), where the percentages are of those energies' mean size.", "method": "Plane-wave PAW DFT in our DFT code. rev-vdW-DF2 made the structures and vibrations, from starts that learned potentials proposed, and r²SCAN+rVV10, optB88-vdW and RPBE are single points on those structures. optB88-vdW is close kin to rev-vdW-DF2, so their agreement shows little, and RPBE has no dispersion, so it binds large fragments too weakly. A star marks what is adsorbed. Each fragment is alone in its cell on a clean face, where a film that grows is crowded and rough. Energies are electronic, with no zero-point energy unless they say so. The slab is Ir96, with its lowest 64 atoms held, in a cell of 1.03 nm² by 27.5 Å, with a dipole correction. Its k-mesh is 2×2 shifted for structures and 3×3 shifted for energies, which are extrapolated from a Gaussian smearing of 0.2 eV. Each energy had a search for lower electronic states. rev-vdW-DF2's also tested for a magnet, and the other methods have spin only where it found one. Wavenumbers are with the slab held still, so by the reduced mass the stretch of a bond to one of its atoms is too low, by up to about half where that atom is much the lighter. Reactants and products are each at their lowest found, and apart, from runs that aren't among those timed here. Atoms count as bonded within 1.22 times the sum of their covalent radii plus 0.1 Å, and hollows of different stacking aren't told apart.", "search": "The learned potential PET-MAD began 18 scans and 40 guesses with the bonds half made, and refined the lowest, which it also tried at 24 other places. Another learned potential climbed from 32 copies of the lowest tops. DFT tried 2 of the lowest paths, and a lower one may exist. Moves between sites and conformers are taken to be faster than the step. One calculator jumped between all these structures, which is the likely cause of any warning on its trajectory's energy.", "known_errors": ["Against 15 barriers of small molecules on Ru, Rh, Ir and NiAl, derived from measurements (three are those of functionals that match molecular beams, one of them RPBE), the mean absolute error was 0.41 eV (46% of the mean size) in rev-vdW-DF2, 0.50 (55%) in r²SCAN+rVV10, 0.35 (39%) in optB88-vdW and 0.16 (18%) in RPBE. On average rev-vdW-DF2 put the 7 from the gas 0.56 eV (77%) too low, the 5 splittings on the surface 0.29 eV (31%) too low and the 3 recombinations 0.28 eV (22%) too high. In rev-vdW-DF2, 29 differences between them of over 0.2 eV (0.87 on average) were 58% off, and 86% had the right sign. So rev-vdW-DF2 missed our pass mark (0.2 eV and 25%, with differences under 50% off and 85% right in sign). RPBE met it. Trends between faces are barely tested. No measured case had a halogen, a precursor or a large ligand, or was on Mo or a silicide.", "A random 162 steps were searched again on PET-MAD alone, about three times as hard and from another seed. In rev-vdW-DF2 its top was over 0.1 eV lower (about 14% of a typical barrier) in 24, and that much higher in 11. Only 10 of the lower ones were converged saddles that lead to the products, and those were at most 0.5 eV lower.", "As a test of the program alone, VASP made r²SCAN+rVV10 single points on the same structures for 1099 steps of smaller fragments without spin. Its barriers differed from our DFT code's by a mean 0.004 eV (0.6% of their mean size), and by at most 0.03."], "outcome": "The top is a saddle that was converged on DFT's forces, with a negative curvature along its mode. DFT relaxations from its two sides gave the structures before and after it. Those could stop at 0.05 eV/Å, so either may be a shelf and no true minimum.", "top_above_the_reactants_eV": {"rev-vdW-DF2": 0.49, "r²SCAN+rVV10": 0.44, "optB88-vdW": 0.6, "RPBE": 0.61, "range": "0.17 eV, 32% of their mean size (0.16 eV without RPBE)"}, "reaction_energy_eV": {"rev-vdW-DF2": -0.22, "r²SCAN+rVV10": -0.28, "optB88-vdW": -0.14, "RPBE": -0.11, "range": "0.17 eV, 91% of their mean size (0.14 eV without RPBE)", "signs": "agree"}, "rates": {"about": "By transition-state theory, at kT/h over the highest in free energy of the top and the two sides, with no tunnelling, diffusion or count of equivalent paths. Where two fragments meet, a constant is per site, and is to be multiplied by both coverages. The adsorbate's atoms vibrate harmonically on a rigid slab, with imaginary modes and those under 50 cm⁻¹ raised to that, which understates the entropy of what is loosely bound.", "°C": [200, 300, 400], "forward": {"rev-vdW-DF2_zero_point_change_to_the_top_eV": -0.14, "rev-vdW-DF2_prefactor_over_the_top_at_300_°C_per_s": "3.3e+12", "log10_rate_constant_per_s": {"rev-vdW-DF2": [8.7, 9.4, 9.9], "r²SCAN+rVV10": [9.2, 9.9, 10.3], "optB88-vdW": [7.6, 8.5, 9.1], "RPBE": [7.5, 8.4, 9.0], "range": [1.7, 1.5, 1.3], "range_without_RPBE": [1.6, 1.4, 1.2]}}, "backward": {"rev-vdW-DF2_zero_point_change_to_the_top_eV": -0.01, "rev-vdW-DF2_prefactor_over_the_top_at_300_°C_per_s": "6.2e+12", "log10_rate_constant_per_s": {"rev-vdW-DF2": [5.3, 6.6, 7.6], "r²SCAN+rVV10": [5.2, 6.6, 7.5], "optB88-vdW": [5.0, 6.4, 7.3], "RPBE": [5.3, 6.6, 7.5], "range": [0.3, 0.2, 0.3], "range_without_RPBE": [0.3, 0.2, 0.3]}}}, "in_rev-vdW-DF2": {"apart": {"CH3CNHCH2*": "C to 1 Ir (×2)", "CH3CNHCH*": "C to 2 Ir; C to 1 Ir", "H*": "H to 1 Ir"}, "along_the_path": {"before": {"eV_against_the_top_on_the_structures_mesh": -0.43, "parting_C1–H2_Å": 1.1, "bonded": "C to 1 Ir (×2)"}, "top": {"eV_against_the_top_on_the_structures_mesh": 0.0, "parting_C1–H2_Å": 1.4, "bonded": "C to 2 Ir; H to 1 Ir; C to 1 Ir"}, "after": {"eV_against_the_top_on_the_structures_mesh": -0.62, "parting_C1–H2_Å": 2.82, "bonded": "C to 2 Ir; H to 2 Ir; C to 1 Ir"}}, "at_the_top": {"bonds_to_the_slab_Å": {"C1–Ir(s)": [2.1, 2.29], "H2–Ir(s)": [1.69], "C6–Ir(s)": [1.96]}, "own_bonds_Å": {"C1–H2": 1.4, "C1–N4": 1.43, "N4–C6": 1.33, "C6–C7": 1.49}, "bader_charge_e": 0.02, "bader_charges_e": {"C1": 0.15, "N4": -1.13, "C6": 0.43, "C7": 0.01}, "work_function_eV": {"clean": 5.75, "with_it": 4.26}, "d_band_centre_of_the_bonded_atoms_when_clean_eV": -2.13, "largest_move_of_a_slab_atom_Å": 0.17, "wavenumbers_cm-1": "527i 82 137 161 204 283 359 443 462 551 592 648 722 934 979 1023 1051 1113 1237 1317 1340 1389 1423 1483 1871 2910 2979 2986 2989 3380", "structure_Å": "C1 0.00 0.00 1.82; H2 1.38 -0.23 1.77; H3 -0.16 -0.89 2.45; N4 -0.04 1.18 2.64; H5 -0.09 1.06 3.66; C6 0.07 2.39 2.10; C7 0.10 3.53 3.07; H8 -0.74 4.22 2.86; H9 0.05 3.20 4.12; H10 1.02 4.12 2.91; Ir(s) -1.21 0.03 0.11; Ir(s) 1.52 0.04 0.12; Ir(s) 0.13 2.49 0.15"}}, "run_times": ["a search for a fragment's poses with the learned potential PET-MAD (106 atoms): 671 s on 16 vCPUs (AMD EPYC).", "a search for a step's saddles with the learned potential PET-MAD (106 atoms): 1,044 s on 16 vCPUs (AMD EPYC).", "rev-vdW-DF2 search for a saddle and its ends in our DFT code, with the learned potential PET-MAD choosing the steps (106 atoms): 1,651 s on 16 vCPUs (Intel Xeon).", "rev-vdW-DF2 relaxation of a slab in our DFT code (96 atoms): 58 s on 16 vCPUs (AMD EPYC).", "rev-vdW-DF2 single point on a slab in our DFT code, with a search for lower electronic states, 3 runs (96 to 106 atoms): 30 to 530 s each on 16 vCPUs (AMD EPYC).", "r²SCAN+rVV10 single point on a slab in our DFT code, with a search for lower electronic states, 2 runs (96 to 106 atoms): 206 to 385 s each on 16 vCPUs (AMD EPYC, Intel Xeon).", "optB88-vdW single point on a slab in our DFT code, with a search for lower electronic states, 2 runs (96 to 106 atoms): 52 to 106 s each on 16 vCPUs (AMD EPYC).", "RPBE single point on a slab in our DFT code, with a search for lower electronic states, 2 runs (96 to 106 atoms): 39 to 69 s each on 16 vCPUs (AMD EPYC).", "searches for saddles and their ends with a learned potential, and not DFT (106 atoms): 17 s on one shared H100.", "rev-vdW-DF2 force constants of an adsorbate by finite differences in our DFT code, 2 runs (106 atoms): 631 to 811 s each on 16 vCPUs (AMD EPYC)."]}